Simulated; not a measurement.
{"series": "Guests making the same hops into vacancies of amorphous Ti₄₇N₃₃O₂₀, in which only the guest changes", "guest": "La", "host": "amorphous Ti₄₇N₃₃O₂₀", "what": "One La atom on a site of Ti, hopping into a vacancy of that site's element beside it. A real glass needn't diffuse by vacancies, which can close up, above all when it's warm.", "method": "Plane-wave PAW DFT in our DFT code, in neutral cells at the host's own lattice, with a Gaussian smearing of 0.1 eV and no vibrational terms. r²SCAN relaxed the atoms to about 0.025 eV/Å, and ran climbing-image elastic bands to 0.06, at the one k-point (¼, ¼, ¼) and without the program's default test that a top has only one unstable direction. Its energies are single points with a search for lower electronic states, on a shifted 2×2×2 mesh, with a smooth cutoff centred on 540 eV, and are extrapolated to no smearing. PBEsol and RPBE have the same structures, scaled to the host's volume in that functional, with no relaxation or search of their own, so a very low barrier can come out negative. They start from r²SCAN's state, or for a foreign guest from V to Ni afresh, with a moment on it.", "search": "The learned potential PET-MAD-S 1.6 tried 24 random vacancies, each with up to three of its nearest like atoms. 20 stayed open at both ends of a hop with a barrier, and each took its easiest such hop. r²SCAN ran 12 of them for the host's own atom, and these are among those that it confirmed. So they aren't a fair sample of all its sites, and probably favour that atom over a guest. A guest starts from that atom's band. The potential also relaxed three bowed paths for it, and r²SCAN ran the lowest that went another way, if that was about as low. Other neighbours' hops, and the vacancy's way back round the guest, weren't tried.", "definitions": "The substitution energy is that of exchanging a host atom for the guest, with both elements as reservoirs. It and the binding count from any lower state to which the host relaxed once its atom was put back (host_settled_by_eV). A vacancy's formation energy is against its own element too. The binding is positive where the guest makes the vacancy cheaper to form. The barrier is the path's top over its start. The activation over the host's own atom is the guest's barrier, less that atom's on the same hop and less the binding. An element's reference is its crystal, relaxed in each functional: double hexagonal close-packed La; hexagonal close-packed Ti. A rate is (kT/h) exp(−barrier/kT), with that prefactor assumed, for a guest that is already at the start. It ignores the hop back, and so is no rate of diffusion. Neighbours lie within 0.45 Å of the sum of the two covalent radii. Charges and volumes are Bader's, and are null where the program warned of unstable basins at or beside the guest, and for Be, whose charges proved erratic. Moments are Hirshfeld's, and in a host that is otherwise no magnet a small one on the cell alone may be an artefact. atoms_near lists those within 3.6 Å of the guest, by their x, y and z from it in Å. band is at the one k-point, and gives each image's distance of the guest from its start in Å, and its energy in eV. Of the other bands, an unfinished one was usually stopped as too high, so its top is no saddle, and one to no well ends under 0.05 eV below its top. band's_warnings are the program's own codes. estimated_change_at_a_relaxed_volume_eV comes from the pressures and the bulk modulus, and isn't included in any value.", "lab_check": "This sort of host hasn't been checked. In metallic glasses, changes between guests in the main method's mean activation over the host's own atom missed those in measured activation energies of diffusion by 105% of their size.", "known_errors": "Sites differ, and one guest's barriers in one host scatter by a median 60% of their mean. A missed path leaves a barrier too high. Twice as many bowed paths from another seed moved 48 barriers by a mean of 0.000 eV (0.0% of their mean size). Going from the one k-point to the mesh moved 1309 barriers of voids and vacancies by a mean of 0.05 eV (5% of their mean size), and a 3×3×3 mesh then moved 16 voids' barriers by a mean of 0.02 eV (1% of their mean size). VASP's r²SCAN, on the same structures, differed from 23 barriers by a mean of 0.005 eV (0.5% of their mean size). The test of a top's order left 13 voids' barriers unchanged, 12 of them in metallic glasses. Three more, in trial cells of nitrides, gave no comparison, as the repeat found a lower start. No larger cell was tried.", "the_host": {"cells": "3 periodic cells with no surface, chosen from four or five for a low energy and no strong Bragg peak, though so small a cell can be partly ordered or demixed. Learned potentials quenched them from the melt (NEP89, under 1 GPa, at about 400 K/ps; PET-MAD-S 1.6 at about 700 K/ps), with springs to keep hot anions from pairing. The learned PET-MAD-S 1.6 annealed each briefly and kept whichever of 400 or more local disturbances, swaps of unlike atoms among them, lowered it, and r²SCAN relaxed it to about zero stress. Such a glass can still settle further, and a deposited film can be more porous, less pure or crystalline.", "atoms_in_a_cell": {"N": 40, "O": 24, "Ti": 56}, "in_r²SCAN_without_spin": {"density_g_cm3": 4.66, "one_cell's_rough_bulk_modulus_GPa": 180, "states_at_the_Fermi_level_per_eV_and_atom": 0.39, "mean_Bader_charges_e": {"N": -1.72, "O": -1.32, "Ti": 1.79}}}, "over_the_hops": {"on_Ti_sites": {"substitution_energy_eV": {"count": 4, "mean": {"r²SCAN": 2.24, "PBEsol": 2.09, "RPBE": 2.03}, "r²SCAN's_range": [0.69, 2.91], "r²SCAN's_standard_error": 0.53, "methods'_agreement_beyond_0.05_eV": {"on_each_member's_sign": {"agree": 4, "disagree": 0}, "on_each_pair's_order": {"agree": 5, "disagree": 1}}}, "binding_to_the_vacancy_eV": {"count": 1, "mean": {"r²SCAN": 0.84, "PBEsol": 0.64, "RPBE": 0.74}, "methods'_agreement_beyond_0.05_eV": {"on_each_member's_sign": {"agree": 1, "disagree": 0}}}, "barrier_eV": {"count": 1, "mean": {"r²SCAN": 0.71, "PBEsol": 0.85, "RPBE": 0.66}, "methods'_agreement_beyond_0.05_eV": {"on_each_member's_sign": {"agree": 1, "disagree": 0}}}, "activation_over_the_host's_own_atom_eV": {"count": 1, "mean": {"r²SCAN": -1.28, "PBEsol": -1.16, "RPBE": -1.23}, "methods'_agreement_beyond_0.05_eV": {"on_each_member's_sign": {"agree": 1, "disagree": 0}}}}}, "hops": [{"hop": 1, "cell": 1, "between_sites_of": "Ti", "barrier_eV": {"r²SCAN": 0.71, "PBEsol": 0.85, "RPBE": 0.66}, "end_over_start_eV": {"r²SCAN": 0.38, "PBEsol": 0.52, "RPBE": 0.39}, "substitution_energy_eV": {"r²SCAN": 0.69, "PBEsol": 0.58, "RPBE": 0.6}, "binding_to_the_vacancy_eV": {"r²SCAN": 0.84, "PBEsol": 0.64, "RPBE": 0.74}, "activation_over_the_host's_own_atom_eV": {"r²SCAN": -1.28, "PBEsol": -1.16, "RPBE": -1.23}, "barrier_of_the_host's_own_atom_eV": {"r²SCAN": 1.15, "PBEsol": 1.36, "RPBE": 1.15}, "vacancy's_formation_energy_with_no_guest_eV": {"r²SCAN": 2.46, "PBEsol": 2.42, "RPBE": 1.74}, "log10_of_the_hop's_rate_per_s": {"100 °C": {"r²SCAN": 3.3, "PBEsol": 1.5, "RPBE": 4.0, "spread": 2.5}, "400 °C": {"r²SCAN": 7.8, "PBEsol": 6.8, "RPBE": 8.2, "spread": 1.4}}, "in_r²SCAN": {"with_no_vacancy": {"distance_from_the_site_Å": 0.6, "neighbours": {"N": {"count": 4, "shortest_Å": 2.38, "mean_Å": 2.53}, "O": {"count": 3, "shortest_Å": 2.24, "mean_Å": 2.44}, "Ti": {"count": 14, "shortest_Å": 3.09, "mean_Å": 3.43}}, "charge_e": 1.81, "volume_Å³": 17.0, "moment_μB": 0.0, "cell's_moment_μB": 1.1}, "at_the_start": {"neighbours": {"N": {"count": 4, "shortest_Å": 2.49, "mean_Å": 2.63}, "O": {"count": 4, "shortest_Å": 2.3, "mean_Å": 2.49}, "Ti": {"count": 13, "shortest_Å": 3.19, "mean_Å": 3.53}}, "charge_e": 2.01, "volume_Å³": 17.5, "moment_μB": 0.0, "cell's_moment_μB": 0.4, "atoms_near": "O -0.60 1.89 -1.16; O 1.34 -1.91 -0.05; N 0.03 -0.67 -2.40; O 1.91 1.56 0.39; N -2.40 -0.04 0.87; N 0.41 1.16 2.42; N -1.21 -2.36 -0.73; O -0.21 -1.61 2.31; Ti -1.39 1.07 -2.67; Ti 0.59 -2.62 -1.74; Ti -0.21 -3.10 1.05; Ti 0.86 2.90 1.31; Ti -1.73 1.52 2.44; Ti 2.44 0.83 2.24; Ti -2.12 -1.28 2.40; N -1.09 3.11 1.20"}, "at_the_top": {"neighbours": {"N": {"count": 1, "shortest_Å": 2.31, "mean_Å": 2.31}, "O": {"count": 6, "shortest_Å": 2.24, "mean_Å": 2.6}, "Ti": {"count": 12, "shortest_Å": 3.1, "mean_Å": 3.63}}, "charge_e": 2.03, "volume_Å³": 19.0, "moment_μB": 0.0, "cell's_moment_μB": 0.4, "atoms_near": "O -1.91 1.16 0.07; N -1.36 -1.39 -1.26; O 0.88 1.34 1.67; O 2.31 -0.55 -0.43; O -0.22 -2.19 1.28; O 0.47 2.45 -1.67; O 2.11 -1.03 1.98; Ti -2.72 0.32 -1.46; Ti 2.80 0.71 1.22; Ti -0.67 -3.19 -0.53; N 2.74 2.11 -0.13; Ti -0.85 -1.30 -3.18; Ti -0.41 2.38 2.63; Ti 1.13 0.21 3.41"}, "moving_most_across_the_top": "the guest", "at_the_end": {"neighbours": {"N": {"count": 2, "shortest_Å": 2.46, "mean_Å": 2.65}, "O": {"count": 5, "shortest_Å": 2.28, "mean_Å": 2.49}, "Ti": {"count": 12, "shortest_Å": 3.06, "mean_Å": 3.57}}, "charge_e": 1.95, "volume_Å³": 18.2, "moment_μB": 0.0}, "jump_Å": 2.65, "neighbours_left_behind": 13, "other_atoms_that_moved_over_1_Å": [], "band": [[0.0, 0.0], [0.2, 0.16], [0.8, 0.44], [1.3, 0.54], [1.9, 0.69], [2.3, 0.55], [2.5, 0.42], [2.6, 0.35]], "moved_with_spin": false, "rise_in_the_cell's_pressure_from_start_to_top_GPa": 0.62, "estimated_change_at_a_relaxed_volume_eV": {"barrier": -0.06}}}, {"hop": 2, "cell": 1, "between_sites_of": "Ti", "no_barrier": "The guest hardly rests at its start, as its path rises by under 0.05 eV, on the band or in the single points.", "no_binding": "The pair falls from its start with hardly any barrier, so that is no resting place.", "substitution_energy_eV": {"r²SCAN": 2.56, "PBEsol": 2.35, "RPBE": 2.28}, "barrier_of_the_host's_own_atom_eV": {"r²SCAN": 0.71, "PBEsol": 0.8, "RPBE": 0.75}, "vacancy's_formation_energy_with_no_guest_eV": {"r²SCAN": 2.74, "PBEsol": 3.13, "RPBE": 2.19}, "in_r²SCAN": {"with_no_vacancy": {"distance_from_the_site_Å": 0.2, "neighbours": {"N": {"count": 7, "shortest_Å": 2.38, "mean_Å": 2.5}, "Ti": {"count": 13, "shortest_Å": 2.64, "mean_Å": 3.2}}, "charge_e": 1.43, "volume_Å³": 16.5, "moment_μB": 0.0, "cell's_moment_μB": 1.0}, "at_the_start": {"neighbours": {"N": {"count": 7, "shortest_Å": 2.29, "mean_Å": 2.54}, "Ti": {"count": 12, "shortest_Å": 2.95, "mean_Å": 3.32}}, "charge_e": 1.69, "volume_Å³": 17.5, "moment_μB": 0.0, "cell's_moment_μB": 1.4, "atoms_near": "N -0.17 -2.12 -0.83; N 2.05 -0.19 -1.10; N -2.01 0.15 -1.34; N -0.36 2.38 0.36; N 1.79 0.24 1.86; N -1.74 0.06 2.05; Ti 0.07 0.00 2.95; Ti -1.71 2.09 -1.24; Ti -2.33 -1.71 -0.77; Ti 2.00 -2.11 -0.85; N 0.11 -2.04 2.26; Ti 3.23 0.12 0.28; Ti 1.24 2.87 -0.99; Ti -1.69 2.05 1.98; Ti 1.34 2.56 1.82; Ti 2.04 -2.09 1.92; Ti -0.23 -3.43 0.66; O -0.33 2.58 -2.46"}}}, {"hop": 3, "cell": 2, "between_sites_of": "Ti", "no_barrier": "From both sites the guest relaxed to within 1 Å of one place, so it makes no hop between them.", "no_binding": "The guest's places with and without the vacancy are 1.5 Å apart, so the difference between two sites might count as binding.", "doubts": ["At the start, the guest lies over 1 Å from its place in the hop of the host's own atom."], "substitution_energy_eV": {"r²SCAN": 2.91, "PBEsol": 2.66, "RPBE": 2.5}, "barrier_of_the_host's_own_atom_eV": {"r²SCAN": 0.88, "PBEsol": 0.92, "RPBE": 0.84}, "vacancy's_formation_energy_with_no_guest_eV": {"r²SCAN": 2.26, "PBEsol": 2.71, "RPBE": 1.71}, "in_r²SCAN": {"with_no_vacancy": {"distance_from_the_site_Å": 0.3, "neighbours": {"N": {"count": 5, "shortest_Å": 2.34, "mean_Å": 2.49}, "O": {"count": 2, "shortest_Å": 2.32, "mean_Å": 2.48}, "Ti": {"count": 12, "shortest_Å": 3.03, "mean_Å": 3.27}}, "charge_e": 1.7, "volume_Å³": 17.1, "moment_μB": 0.0, "cell's_moment_μB": 0.6}, "at_the_start": {"neighbours": {"N": {"count": 5, "shortest_Å": 2.34, "mean_Å": 2.51}, "O": {"count": 1, "shortest_Å": 2.54, "mean_Å": 2.54}, "Ti": {"count": 12, "shortest_Å": 2.95, "mean_Å": 3.39}}, "charge_e": 1.75, "volume_Å³": 18.3, "moment_μB": 0.0, "atoms_near": "N 1.56 -1.70 -0.42; N -0.63 -1.68 1.60; N 0.68 0.35 -2.29; O 1.49 2.01 -0.41; N -2.66 -0.27 0.13; N 1.18 0.87 2.26; Ti 0.16 2.36 -1.76; Ti -2.20 -0.52 1.97; Ti 0.99 -2.71 1.11; Ti -0.55 2.13 2.19; Ti 1.53 -1.41 -2.48; O -1.37 -2.83 -0.94; O -1.61 2.78 0.71; Ti 0.46 -0.76 3.20; N -1.71 1.85 -2.24; Ti -0.96 0.28 -3.27; Ti 2.16 2.38 1.39; N -2.28 -0.90 -2.55"}}}, {"hop": 4, "cell": 3, "between_sites_of": "Ti", "no_barrier": "From both sites the guest relaxed to within 1 Å of one place, so it makes no hop between them.", "no_binding": "The guest's places with and without the vacancy are 2.9 Å apart, so the difference between two sites would count as binding.", "doubts": ["At the start, the guest lies over 1 Å from its place in the hop of the host's own atom."], "substitution_energy_eV": {"r²SCAN": 2.82, "PBEsol": 2.77, "RPBE": 2.73}, "barrier_of_the_host's_own_atom_eV": {"r²SCAN": 0.94, "PBEsol": 1.1, "RPBE": 1.04}, "vacancy's_formation_energy_with_no_guest_eV": {"r²SCAN": 1.98, "PBEsol": 2.32, "RPBE": 1.37}, "in_r²SCAN": {"with_no_vacancy": {"distance_from_the_site_Å": 0.6, "neighbours": {"N": {"count": 6, "shortest_Å": 2.38, "mean_Å": 2.48}, "O": {"count": 1, "shortest_Å": 2.56, "mean_Å": 2.56}, "Ti": {"count": 11, "shortest_Å": 2.94, "mean_Å": 3.21}}, "charge_e": 1.64, "volume_Å³": 17.1, "moment_μB": 0.0, "cell's_moment_μB": 1.7}, "at_the_start": {"neighbours": {"N": {"count": 4, "shortest_Å": 2.32, "mean_Å": 2.55}, "O": {"count": 3, "shortest_Å": 2.33, "mean_Å": 2.44}, "Ti": {"count": 14, "shortest_Å": 3.06, "mean_Å": 3.57}}, "charge_e": 1.92, "volume_Å³": 17.4, "moment_μB": 0.0, "cell's_moment_μB": 1.1, "atoms_near": "N -2.14 0.38 0.81; O -0.98 1.48 -1.51; O 1.26 -1.46 -1.46; N 1.90 0.43 1.46; N -0.18 -1.56 2.05; O -1.22 -2.24 -0.42; N 0.08 2.69 0.98; Ti -2.15 -1.73 1.32; Ti 3.02 0.35 -0.33; Ti -1.79 2.49 0.15; Ti 1.80 -1.42 2.13; N 2.14 1.10 -2.21; O -1.32 -1.45 -2.68; Ti -0.04 -2.77 -1.98; Ti 1.89 2.36 1.67; Ti 0.36 2.10 -2.87"}}}], "run_times": ["r²SCAN relaxations and elastic bands in our DFT code, for a hop into a vacancy, 4 runs (119 atoms): 23 to 35 s each on one H200.", "searches for lower electronic states, and single points in r²SCAN, PBEsol and RPBE, in our DFT code, 7 runs (119 to 120 atoms): 40 to 218 s each on one H200.", "a search for paths on the learned potential PET-MAD-S 1.6, 4 runs (119 atoms): 58 to 829 s each on 4 vCPUs (AMD EPYC, Intel Xeon).", "r²SCAN relaxations and elastic bands in our DFT code, for a hop into a vacancy, 4 runs (119 atoms): 17 to 49 s each on one H100.", "searches for lower electronic states, and single points in r²SCAN, PBEsol and RPBE, in our DFT code, 8 runs (119 to 120 atoms): 52 to 188 s each on one H100.", "r²SCAN relaxations in our DFT code, of a guest on the host's site, 4 runs (120 atoms): 154 to 542 s each on 8 vCPUs (AMD EPYC, AMD EPYC 9755, Intel Xeon).", "r²SCAN relaxation of an element's crystal in our DFT code, 2 runs (2 to 4 atoms): 15 to 1,844 s each on 8 vCPUs (AMD EPYC, Intel Xeon).", "PBEsol relaxation of an element's crystal in our DFT code, 2 runs (2 to 4 atoms): 12 to 77 s each on 8 vCPUs (AMD EPYC, Intel Xeon).", "RPBE relaxation of an element's crystal in our DFT code, 2 runs (2 to 4 atoms): 12 to 45 s each on 8 vCPUs (AMD EPYC)."]}